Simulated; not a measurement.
{"formula": "Sr2Co2O5", "space_group": "Ima2", "property": "a calculation that gave no result", "of": {"calculation": "small strains"}, "method": {"name": "small strains, for the crystal as relaxed in r²SCAN+U (U = 2.3 eV on Co)", "program": "The DFT code for the ground state"}, "notes": ["The remaining notes are on the crystal's structure and ground state.", "A real form can lie above another if it is made at high pressure or temperature. DFT can also misrank two forms, as r²SCAN puts rutile above anatase, and hcp Co above bcc.", "r²SCAN+U can choose the wrong magnetic order, or give one to a crystal that really has none."], "caution": "The crystal's structure or ground state is in some doubt; see the notes after the results.", "structure": {"cell": {"a": 16.098, "b": 5.471, "c": 5.367}, "sites": [["Sr", "8c", 0.1098, 0.0094, 0], ["Co", "4a", 0, 0, 0.4979], ["Co", "4b", 0.25, 0.5624, 0.0355], ["O", "4b", 0.25, 0.6185, 0.3901], ["O", "8c", 0.0043, 0.7486, 0.2494], ["O", "8c", 0.1436, 0.0312, 0.4877]], "relaxed_in": "r²SCAN+U (U = 2.3 eV on Co)", "starting_structure": "a measured one from the Crystallography Open Database"}, "ground_state": {"method": "r²SCAN+U", "program": "dft", "energy_above_hull_meV_per_atom": 28, "magnetic_order": "ferrimagnetic", "kind_of_order_is_decided_in_this_method": false}, "notes_on_the_results": {"notes": ["A strained cell's electrons did not reach self-consistency.", "The remaining notes are on the crystal's structure and ground state.", "Another structure of this formula, one from the Materials Project in space group Pnma, lies 26 meV per atom below the crystal.", "The magnetic order is undecided, since the lowest states are too close to rank with confidence.", "The crystal comes out as a metal with its U, which suits insulators: a U favours moments, and an order of charges or orbitals that would open a gap can be missed."]}, "run_times": {"this_calculation": ["r²SCAN+U relaxation in a fixed cell for the elastic constants, 2 runs (18 atoms, 11×11×11 k-mesh, spin-polarised, 7 steps): 47 to 51 min each on 16 vCPUs (AMD EPYC).", "r²SCAN+U relaxation in a fixed cell for the elastic constants, with its SCF unconverged, 4 runs (18 atoms, 11×11×11 k-mesh, spin-polarised, 1 step): 38 to 75 min each on 16 vCPUs (AMD EPYC), summing to 3.7 h.", "Together these used 85 vCPU-hours."]}}